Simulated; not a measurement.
{"formula": "Sr2Pt4ZnAs3", "space_group": "P-4m2", "property": "plasma frequency and Fermi velocity", "method": {"name": "r²SCAN", "program": "The DFT code and BoltzTraP2 26.3.1", "known_error": "In our tests on 28 metals, its plasma frequencies missed the measured ones by 13% in the median and were mostly too high, most of all in the magnets Fe and FeSn, at 1.7 and 2.6 times the measured."}, "notes": ["BoltzTraP2 interpolated the bands from 115 irreducible k-points. The sums over the Fermi surface are at 300 K, without spin–orbit coupling. The plasma frequency is Drude's, unscreened. All electrons are taken to have one mean free path λ, which isn't calculated. Correlations that make electrons heavier are left out."], "structure": {"cell": {"a": 4.448, "c": 9.98}, "sites": [["Sr", "2g", 0, 0.5, 0.251], ["Pt", "1a", 0, 0, 0], ["Pt", "1b", 0.5, 0.5, 0], ["Pt", "2g", 0, 0.5, 0.6208], ["Zn", "1c", 0.5, 0.5, 0.5], ["As", "1d", 0, 0, 0.5], ["As", "2g", 0, 0.5, 0.8721]], "relaxed_in": "r²SCAN", "starting_structure": "a calculated one from the Alexandria database"}, "values": {"plasma_frequency_eV": 4.09, "rms_fermi_velocity_1e5_m_per_s": 5.52, "resistivity_times_mean_free_path_1e-16_ohm_m2": 17.1, "lowest_plasma_frequency_eV": 3.32, "highest_plasma_frequency_eV": 4.43, "resistivity_times_mean_free_path_along_best_axis_1e-16_ohm_m2": 14.1, "resistivity_times_mean_free_path_along_worst_axis_1e-16_ohm_m2": 29.0}, "ground_state": {"method": "r²SCAN", "program": "dft", "energy_above_hull_meV_per_atom": 95, "magnetic_order": "none"}, "notes_on_the_results": {"notes": ["The plasma frequency is 4.43 eV in the ab plane and 3.32 along c, with a root mean square of 4.09. On their own k-mesh, these sums have 0.42 states per eV and atom at the Fermi level.", "The resistivity times λ is 14.1 × 10⁻¹⁶ Ω m² in the ab plane and 29.0 along c, with a harmonic mean of 17.1."]}, "run_times": {"this_property": ["r²SCAN single point with band energies (10 atoms, 256 k-points, bands at 50 k-points): 34 s on 4 vCPUs (AMD EPYC).", "r²SCAN single point with band energies, 2 runs (10 atoms, 256 k-points): 14 s (bands at 115 k-points) and 38 s (bands at 320 k-points) on 16 vCPUs (AMD EPYC).", "BoltzTraP2, band interpolation and Boltzmann transport, 2 runs (10 atoms, 6 bands): 5 s (50 irreducible k-points) and 6 s (115 irreducible k-points) on 4 vCPUs (AMD EPYC).", "Together these used 17 vCPU-minutes."]}}